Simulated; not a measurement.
{"formula": "Ba9Bi3N2", "space_group": "P-3m1", "property": "magnetic moments under pressure", "method": {"name": "r²SCAN+rVV10, from cells of slightly less and more volume with the shape and atoms relaxed, at 0 K", "program": "dft", "known_error": "In our tests of r²SCAN on three strongly magnetic metals, the net moment's fall with pressure was within 12% of the measured one in two of them, but three times too small in YFe₂, and in 29 crystals whose d ln m/d ln V was 1 or more, another meta-GGA found no magnetic order in half, and typically differed by a factor of two in the rest."}, "notes": ["The values leave out spin–orbit coupling.", "The remaining notes are on the crystal's structure and ground state.", "r²SCAN+rVV10 can give a metal moments that are too large, or that the real one lacks, and can choose the wrong order."], "values": {"log_moment_slope_with_log_volume": -0.31, "hydrostatic_bulk_modulus_GPa": 28.7}, "structure": {"cell": {"a": 7.779, "c": 9.558}, "sites": [["Ba", "3e", 0.5, 0, 0], ["Ba", "6i", 0.1722, 0.8278, 0.3241], ["Bi", "1a", 0, 0, 0], ["Bi", "2d", "1/3", "2/3", 0.6662], ["N", "2d", "1/3", "2/3", 0.181]], "relaxed_in": "r²SCAN+rVV10", "starting_structure": "a calculated one from the Alexandria database"}, "ground_state": {"method": "r²SCAN+rVV10", "program": "dft", "energy_above_hull_meV_per_atom": 57, "magnetic_order": "ferromagnetic"}, "notes_on_the_results": {"notes": ["With 2% less and more volume (steps of 0.02 in ln V), and the shape and atoms relaxed, in the same magnetic order, the pressure changes by +0.60 and −0.55 GPa, which is a bulk modulus of 28.7 GPa. Each 1% of volume changes a by 0.34% and c by 0.32%.", "The integral of the spin density's size, which is 0.08 μB per atom, changes by +0.43% when squeezed and by −0.81% when stretched, so d ln m/d ln V is −0.31. The net moment changes by +0.007 and −0.015 μB per formula unit."]}, "run_times": {"this_property": ["r²SCAN+rVV10 relaxation in a fixed cell, 5 runs (14 atoms, 243 k-points, spin-polarised): from 26 s (1 step) to 2.1 min (5 steps) on 16 vCPUs (Intel Xeon), summing to 6.2 min."]}}